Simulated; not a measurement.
{"formula": "Sr3CaNi2W2O12", "space_group": "P1", "property": "magnetic ordering temperature, exchange couplings and magnons", "method": {"name": "r²SCAN+U (U = 2.4 eV on Ni and 3 eV on W) fit to collinear orders' energies, with a classical Monte Carlo", "program": "The DFT code and UppASD 6.0.2", "known_error": "On oxides and fluorides with a U it was mostly too low, and came within a quarter of the measured ordering temperature for 7 of 9 in our first test but only 1 of 11 in a second, where it gave 0.1 to 2 times the measured one, and it was far too high for a ferromagnetic iodide."}, "notes": ["The couplings are from the energies of collinear orders, with the relaxed crystal held. 27 runs were made, in cells of up to 40 atoms. The k-meshes have 16 to 36 points.", "The magnons are from linear spin-wave theory without anisotropy.", "The Curie–Weiss temperature is much rougher than an ordering temperature, and can have the wrong sign where couplings compete.", "A coupling's neighbours are the number of such pairs that an atom of its first site has, on average.", "With the same couplings, quantum spins S would have mean-field and Curie–Weiss temperatures (S + 1)/S times as large as these classical ones.", "With a U the couplings and magnons may still be too strong. Classical spins order too low, which can hide that in the temperature.", "An element's sites are numbered as they come in the structure.", "The values leave out spin–orbit coupling.", "The remaining notes are on the crystal's structure and ground state.", "In our tests on oxides of divalent Mn or Ni, the gap in r²SCAN with a U was mostly too narrow, by up to 1.8 eV.", "r²SCAN+U can choose the wrong magnetic order, or give one to a crystal that really has none."], "values": {"neel_temperature_K": null, "mean_field_temperature_K": 43, "curie_weiss_temperature_K": -46, "model_keeps_the_order": true, "magnon_bandwidth_meV": 12, "fastest_magnon_speed_km_per_s": 11, "slowest_magnon_speed_km_per_s": 1.2, "mean_spins_with_what_they_induce_μB": {"Ni1": 2.0, "Ni2": 2.0}, "chief_couplings": [{"pair": "Ni1–Ni2", "distance_Å": 5.53, "neighbours": 1, "spins": "opposed", "J_meV": -0.21}, {"pair": "Ni1–Ni2", "distance_Å": 5.53, "neighbours": 1, "spins": "parallel", "J_meV": -0.12}, {"pair": "Ni1–Ni2", "distance_Å": 5.55, "neighbours": 1, "spins": "opposed", "J_meV": -0.1}, {"pair": "Ni1–Ni2", "distance_Å": 5.55, "neighbours": 1, "spins": "parallel", "J_meV": -0.06}, {"pair": "Ni1–Ni2", "distance_Å": 5.57, "neighbours": 4, "spins": "half opposed", "J_meV": {"from": -0.14, "to": -0.05}}, {"pair": "Ni1–Ni1", "distance_Å": 5.55, "neighbours": 2, "spins": "opposed", "J_meV": -0.13}, {"pair": "Ni1–Ni1", "distance_Å": 7.86, "neighbours": 2, "spins": "opposed", "J_meV": -3.59}, {"pair": "Ni1–Ni1", "distance_Å": 7.86, "neighbours": 2, "spins": "opposed", "J_meV": -1.76}, {"pair": "Ni2–Ni2", "distance_Å": 5.55, "neighbours": 2, "spins": "opposed", "J_meV": -0.17}, {"pair": "Ni2–Ni2", "distance_Å": 7.86, "neighbours": 2, "spins": "opposed", "J_meV": -3.64}, {"pair": "Ni2–Ni2", "distance_Å": 7.86, "neighbours": 2, "spins": "opposed", "J_meV": -1.76}]}, "structure": {"cell": {"a": 5.553, "b": 5.56, "c": 7.855, "alpha": 90.08, "beta": 90.03, "gamma": 90}, "sites": [["Sr", "1a", 0, 0, 0], ["Sr", "1a", 0.009, 0.0439, 0.5013], ["Sr", "1a", 0.5072, 0.5047, 0.0009], ["Ca", "1a", 0.5015, 0.5581, 0.4992], ["Ni", "1a", 0.0055, 0.5227, 0.7491], ["Ni", "1a", 0.5053, 0.0252, 0.2519], ["W", "1a", 0.0039, 0.523, 0.2538], ["W", "1a", 0.5072, 0.0241, 0.748], ["O", "1a", 0.0574, 0.5174, 0.0118], ["O", "1a", 0.2194, 0.7913, 0.2767], ["O", "1a", 0.2373, 0.81, 0.7276], ["O", "1a", 0.2786, 0.3185, 0.2933], ["O", "1a", 0.3039, 0.2991, 0.7086], ["O", "1a", 0.4516, 0.0422, 0.9896], ["O", "1a", 0.5579, 0.9927, 0.5085], ["O", "1a", 0.7178, 0.7543, 0.7816], ["O", "1a", 0.7388, 0.7382, 0.2201], ["O", "1a", 0.7782, 0.233, 0.7716], ["O", "1a", 0.7967, 0.2511, 0.2277], ["O", "1a", 0.9328, 0.5263, 0.4924]], "relaxed_in": "r²SCAN+U (U = 2.4 eV on Ni and 3 eV on W)", "starting_structure": "a calculated one from the Materials Project"}, "ground_state": {"method": "r²SCAN+U", "program": "dft", "energy_above_hull_meV_per_atom": 10, "magnetic_order": "antiferromagnetic"}, "notes_on_the_results": {"notes": ["They are fitted to E = −Σ J e·e over pairs of unit vectors, so a positive J favours parallel spins. There are 16 couplings, out to 7.9 Å, which take in those of longer bonds. Of the couplings, 2 are too small to tell from none, and taken as none. The fit misses the energies by 0.05 meV per spin, where those energies span 12 meV per spin.", "All of one atom's couplings add up to: Ni1 +11.0, Ni2 +11.2 meV. In such a sum each counts as positive where it favours this order. In the model, parallel spins lie 12 meV per spin above this order, with the structure held.", "In the model this order is stable against every small turn, so no spiral, canting or other order lies lower.", "In a classical Monte Carlo (UppASD) it orders at 24 K, against 43 K in mean field. In one direction the order has next to no stiffness, so the Monte Carlo's figure depends much on the shape of the sample that was simulated, and isn't given as a value."]}, "run_times": {"this_property": ["r²SCAN+U single point, 27 runs (spin-polarised): from 16 s (20 atoms, 36 k-points) to 50 s (40 atoms, 3×3×3 k-mesh) on 16 vCPUs (AMD EPYC), summing to 13 min.", "UppASD, classical Heisenberg Monte Carlo temperature scan with the model's ground state and spin waves (4 spins and 28 couplings per cell, supercells of some thousands of spins): 17 s on 16 vCPUs (AMD EPYC).", "Together these used 3.6 vCPU-hours."]}}